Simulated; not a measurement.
{"formula": "Li3AgNp2S6", "space_group": "C2/m", "property": "effective masses", "method": {"name": "r²SCAN without spin–orbit coupling or phonons, as the bare bands' conductivity masses, averaged over each edge's carriers at 300 K", "program": "The DFT code and BoltzTraP2 26.3.1", "known_error": "We have no test on magnets or on bands as narrow as its electrons', whose masses depend strongly on the functional, and whose real carriers often hop as small polarons."}, "notes": ["A carrier's mass is the harmonic mean over directions.", "The distance to the next band is the least at one k-point, among the states within 0.1 eV of the edge.", "The moments are held in their order, which a real crystal may have lost at 300 K. Another order, even of nearly the same energy, can halve or double a heavy mass.", "Values are capped at 50 mₑ. A heavier mass is only rough, and the interpolation's noise can make it far too light.", "In reality an actinide's 5f bands are much changed by spin–orbit coupling and by correlation, which are left out, so the figures for any edge that is made of them are only a rough guide.", "The remaining notes are on the crystal's structure and ground state.", "A partly filled 5f shell has several states in r²SCAN, and a calculation can end in one that is up to 0.1 eV per atom above the lowest, with another gap and another ranking of the magnetic orders.", "The ground state's moments on neptunium are the spins alone, without the orbital moments that spin–orbit coupling brings. The real moments on neptunium, and their order, may be quite different, or they may vanish.", "r²SCAN puts the filled 5f levels of neptunium too high and the empty ones too low, so the real gap may be much wider than r²SCAN's.", "r²SCAN can choose the wrong magnetic order, or give one to a crystal that really has none."], "caution": "Some of these results are doubtful; see the notes after them.", "structure": {"cell": {"a": 16.467, "b": 3.951, "c": 7.65, "beta": 104.39}, "sites": [["Li", "2a", 0, 0, 0], ["Li", "4i", 0.3395, 0, 0.6713], ["Ag", "2c", 0, 0, 0.5], ["Np", "4i", 0.3437, 0, 0.1901], ["S", "4i", 0.1693, 0, 0.0697], ["S", "4i", 0.1723, 0, 0.5817], ["S", "4i", 0.4969, 0, 0.7571]], "relaxed_in": "r²SCAN", "starting_structure": "a calculated one from the Alexandria database"}, "values": {"electron_mass_mₑ": 12, "electron_masses_by_direction_mₑ": {"along b": 5.2, "at 4° from c": 24, "at 4° from the normal to the bc plane": "over 50"}, "electron_density_of_states_mass_mₑ": 12, "effective_density_of_conduction_states_at_300_K_per_cm3": 1.1e+21, "distance_to_the_next_conduction_band_of_its_spin_eV": 0.0, "hole_mass_mₑ": 0.86, "hole_masses_by_direction_mₑ": {"along b": 0.38, "along c": 1.2, "normal to the bc plane": "over 50"}, "hole_density_of_states_mass_mₑ": 1.5, "effective_density_of_valence_states_at_300_K_per_cm3": 4.6e+19, "distance_to_the_next_valence_band_of_its_spin_eV": 0.02}, "ground_state": {"method": "r²SCAN", "program": "dft", "energy_above_hull_meV_per_atom": 26, "magnetic_order": "antiferromagnetic"}, "notes_on_the_results": {"notes": ["Electrons: 5.16 mₑ along b, 23.5 at 4° from c and 180 at 4° from the normal to the bc plane, with a harmonic mean of 12.4. Their density-of-states mass, with all bands and valleys, is 12.1 mₑ. At the edge's own wavevector, the next band of its spin lies 0.08 eV higher. Among the states within 0.1 eV of the edge, that vertical distance falls to zero.", "Holes: 0.38 mₑ along b, 1.20 along c and 17000 normal to the bc plane, with a harmonic mean of 0.86. Their density-of-states mass, with all bands and valleys, is 1.50 mₑ. At the edge's own wavevector, the next band of its spin lies 0.30 eV lower. Among the states within 0.1 eV of the edge, that vertical distance falls to about 0.02 eV.", "The gap of these bands, 0.45 eV, is well under HSE06's, 1.35, so their edges may be other states than the real ones, or have other shapes.", "The magnetic cell is twice as large as the crystal's primitive cell. That folds the bands, so the next band can be the same one, brought from another wavevector."]}, "run_times": {"this_property": ["r²SCAN single point with band energies, 6 runs (24 atoms, 144 k-points, spin-polarised): from 1.9 min (bands at 39 k-points) to 6.7 min (bands at 320 k-points) on 16 vCPUs, summing to 22 min.", "BoltzTraP2, band interpolation and Boltzmann transport (24 atoms, 18 bands, 476 irreducible k-points): 7 s on 4 vCPUs (AMD EPYC).", "Together these used 5.9 vCPU-hours."]}}